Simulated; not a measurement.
{"property": "adsorption energy", "adsorbate": "PH3", "adsorbate_name": "phosphine", "adsorbate_formula": "H3P", "surface": "Cu(100), with half a layer of Cl in fourfold hollows (c(2×2))", "series": ["Adsorption of the hydrides of Si, P, S and Cl on Cu(100), with half a layer of Cl in fourfold hollows (c(2×2)), changing the element"], "definition": "The energy of the slab with one adsorbate, less those of the relaxed clean slab and the free adsorbate, so that a negative one means binding. It has no zero-point, thermal or spin–orbit term.", "method": "Plane-wave PAW DFT, with a dipole correction and Gaussian smearing of 0.2 eV, extrapolated to none. r²SCAN+rVV10 relaxed the slabs at a cutoff of 570 eV with a shifted 2×2 mesh, and their energies are single points with a shifted 4×4 mesh. rev-vdW-DF2 and vdW-DF2 each relaxed the lowest structure and its references again, with no search of its own (so a looser form may be lower in it) and with the slab scaled to its own lattice, at 510 eV (570 for vdW-DF2). The free adsorbate is in a box, at Γ with 0.01 eV of smearing. The DFT code's cutoffs are the middle of a smooth edge, and its single points have its search for lower electronic states. The slab's runs have no spin.", "slab": "The slab was cut from the bulk crystal, with 4 atomic layers. The lowest 2 are held at the bulk's places. Its cell has 64 Cu and 8 Cl, and one adsorbate on one side, which is 0.99 per nm².", "search": "The learned potential PET-MAD with D3 and another learned potential proposed poses from 208 starts and 48 further moves. DFT took a few steps in 10 trials, and went on to relax 3. The search was for the whole molecule, and didn't look for its reactions, whose products may lie much lower. Starts were put in contact, so a barrier may lie between the gas and a structure here.", "known_errors": "This sort of face wasn't checked against measurements. On others r²SCAN+rVV10 mostly bound small adsorbates too strongly, with mean errors of 23% for atoms, radicals and CO on bare metals, 31% for other molecules there and 41% on bare conducting compounds. Against the RPA on its own structures, on Cu, Ru, Mo and TiN, r²SCAN+rVV10 bound molecules more strongly by 0.42 eV on average (44%, in 38 cases), and atoms and radicals by 0.45 eV (12%, in 17). rev-vdW-DF2 did so by 21% and 13%. In 70 random cases, two searches that were at least as thorough as this one differed by over 0.05 eV in five (by up to 1.2 eV, or about 50%), and in a sixth only one of them found a minimum with the molecule whole. So a lower structure is missed in a few per cent or more. In 25 cases, 1.3 to 2 times the area moved the energy by 0.02 eV on average (1%), and 0.19 at most. On ten metallic faces two more held layers moved CO's and O's energies by 0.06 eV on average (2%), and by 0.13 at most.", "adsorption_energy_eV": {"r²SCAN+rVV10": -0.17, "rev-vdW-DF2": -0.17, "vdW-DF2": -0.19}, "agreement": "The 3 functionals agree on the sign. They span 0.02 eV, or 12% of r²SCAN+rVV10's value.", "in_r²SCAN+rVV10": {"geometry": {"about": "A bond here is a distance within 0.4 Å of the sum of two covalent radii, or 0.3 Å with H.", "binding": "No atom of it is within bonding distance of the surface, and it has no ordinary hydrogen bond.", "pair_that_comes_nearest_to_a_bond_ang": {"adsorbate P to surface Cl": 3.56}, "height_of_its_lowest_P_over_the_outermost_Cl_ang": 2.81, "its_most_changed_bonds_free_and_adsorbed_ang": {"P–H": [[1.419, 1.42], [1.419, 1.419], [1.419, 1.419]]}, "largest_move_in_the_slab_but_for_H_ang": {"Cl": 0.01}, "shortest_distance_to_its_periodic_images_ang": 8.01}, "parts_of_the_energy_eV": {"straining_the_slab": 0.0, "straining_the_adsorbate": 0.0, "joining_the_two_in_those_shapes": -0.17}, "rVV10's_term_within_the_whole_eV": -0.12, "bader_charges_e": {"net_on_the_adsorbate's_atoms": 0.02}, "dipole_of_the_free_adsorbate_debye": 0.64, "work_function_clean_and_covered_eV": [5.36, 5.18], "vibrations": {"about": "Harmonic and unscaled. The slab is fixed. Modes against the surface are rough, and those under 100 cm⁻¹ aren't listed.", "free_per_cm": [2404, 2403, 2392, 1132, 1132, 1000], "adsorbed_per_cm": [2402, 2398, 2385, 1126, 1125, 992, 115, 111], "change_of_zero_point_energy_on_adsorption_eV": 0.02}, "structure": {"about": "In Å, from the slab's nearest atom, with z along the outward normal.", "cell_ang": [[10.07, 0.0, 0.0], [0.0, 10.07, 0.0], [0.0, 0.0, 24.0]], "adsorbate": ["P 0.00 2.18 2.81", "H 1.03 1.23 3.00", "H -0.01 2.57 4.17", "H -1.03 1.22 3.00"], "nearest_atoms_of_the_slab": ["Cl 0.00 0.00 0.00", "Cl -2.53 2.52 -0.01", "Cl 2.53 2.52 -0.01", "Cl 0.00 5.05 -0.01", "Cu -1.26 1.26 -1.65", "Cu 1.26 1.26 -1.65", "Cu -1.26 3.78 -1.65", "Cu 1.26 3.78 -1.65", "Cl -2.52 -2.51 0.00", "Cl 2.52 -2.51 0.00"]}}, "as_the_other_functionals_relaxed_it": {"rev-vdW-DF2": {"lattice_longer_by_percent": 1.3, "distance_from_its_P_to_Cl_ang": 3.6}, "vdW-DF2": {"lattice_longer_by_percent": 5.4, "distance_from_its_P_to_Cl_ang": 3.66}}, "orbital_levels_from_the_vacuum_eV": {"about": "An empty level within 1.2 eV of the vacuum is left out.", "r²SCAN+rVV10": {"free_adsorbate": {"highest_filled": -6.95}}}, "runs_below": "They are those on the slab with its adsorbate, and any that ran out of memory. The references' had like inputs, and are left out with their warnings. The first steps were stopped after six on purpose, which the DFT code can call a failure.", "run_times": ["relaxations with a learned potential, and not DFT (76 atoms): 20 s on one shared H100.", "search for poses with the learned potential PET-MAD-S 1.6.0 and D3 (76 atoms): 695 s on 16 vCPUs (AMD EPYC).", "r²SCAN+rVV10 first steps from several poses in the DFT code, 3 runs (76 atoms): 464 to 2,465 s each on 8 vCPUs (AMD EPYC, Intel Xeon).", "r²SCAN+rVV10 relaxation (76 atoms): 224 s on 8 vCPUs (AMD EPYC).", "r²SCAN+rVV10 forces at displaced structures, for vibrations, in the DFT code (76 atoms): 2,113 s on 8 vCPUs (Intel Xeon).", "r²SCAN+rVV10 single point, 2 runs (76 atoms): 181 to 433 s each on 16 vCPUs (AMD EPYC, Intel Xeon).", "rev-vdW-DF2 relaxation (76 atoms): 111 s on 8 vCPUs (AMD EPYC).", "rev-vdW-DF2 single point (76 atoms): 129 s on 16 vCPUs (Intel Xeon).", "vdW-DF2 relaxation (76 atoms): 363 s on 8 vCPUs (AMD EPYC).", "vdW-DF2 single point (76 atoms): 120 s on 16 vCPUs (Intel Xeon)."]}